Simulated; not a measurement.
{"formula": "Sr4Ru2O9", "space_group": "P321", "property": "band gap", "method": {"name": "HSE06, without phonons or spin–orbit coupling", "program": "dft", "known_error": "In our one test on a magnet of a 4d or 5d metal HSE06's gap was about 2 eV wider than the measured one, and in 44 magnetic insulators of 3d metals it missed by 0.7 eV on average."}, "notes": ["Excitations within a partly filled d shell can absorb light far below this gap.", "The remaining notes are on the crystal's structure and ground state.", "r²SCAN can choose the wrong magnetic order, or give one to a crystal that really has none."], "caution": "The crystal's structure or ground state is in some doubt; see the notes after the results.", "structure": {"cell": {"a": 9.653, "c": 8.107}, "sites": [["Sr", "3e", 0.3239, 0, 0], ["Sr", "3f", 0.3491, 0, 0.5], ["Sr", "6g", 0.018, 0.6819, 0.2466], ["Ru", "2c", 0, 0, 0.1717], ["Ru", "2d", "1/3", "2/3", 0.0728], ["Ru", "2d", "1/3", "2/3", 0.4146], ["O", "3e", 0.8456, 0, 0], ["O", "6g", 0.0096, 0.177, 0.7189], ["O", "6g", 0.1623, 0.5155, 0.2456], ["O", "6g", 0.1754, 0.684, 0.961], ["O", "6g", 0.1739, 0.6871, 0.5273]], "relaxed_in": "r²SCAN", "starting_structure": "a calculated one from the Materials Project"}, "values": {"band_gap_eV": 2.74, "gap_type": "indirect, but nearly direct", "valence_top_at": "M", "conduction_bottom_at": "Γ", "least_direct_gap_eV": 2.76, "least_direct_gap_at": "Γ"}, "ground_state": {"method": "r²SCAN", "program": "dft", "energy_above_hull_meV_per_atom": 0, "band_gap_eV": 1.45, "magnetic_order": "antiferromagnetic"}, "notes_on_the_results": {"notes": ["The remaining notes are on the crystal's structure and ground state.", "The ground state leaves out spin–orbit coupling, which is strong on Ru, and can change or remove the moments, and with them the order and any gap."]}, "run_times": {"this_property": ["HSE06 single point with band energies (45 atoms, 18 k-points, bands at 2 k-points, spin-polarised): 2.3 min on 32 vCPUs (AMD EPYC)."]}}